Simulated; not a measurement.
{"material": "amorphous Mg₀.₆Zn₀.₄O₁ on GaN", "family": "amorphous insulators on GaN and silicon carbide", "design": {"channel": "GaN", "host": "Mg", "guest": "Zn", "share": 0.4, "nitrogen": 0}, "what": "one cell of amorphous Mg₀.₆Zn₀.₄O₁", "formula": "Mg41Zn27O68", "method": "Quenched from the melt with the learned potential PET-MAD, which also gave the vibrations, and relaxed with its cell in r²SCAN (our DFT code). The gap with vibrations is from one snapshot, so its difference from the gap at rest is noisy. A gap is at Γ. It passes over one filled level for every 20 anions, and up to as many empty ones that are spread over fewer than ten atoms. The optical permittivity is from r²SCAN in VASP.", "check_against_measurements": {"summary": "Barriers for holes were compared with 18 photoemission values from three groups, mostly of simple oxides on GaN. A change of insulator within one group's values was 0.63 eV off, against 1.03 eV for predicting no change, but among the metal oxides alone it was hardly better than predicting no change. Barriers for electrons failed the same check (1.6 eV off, no better than no change), and oxynitrides, the interface's own dipole and the other properties are unchecked.", "properties": {"barrier for holes": {"bar": "missed, with an error in a change of 0.63 eV, where 0.5 was allowed and predicting no change gives 1.03", "least_change_taken_as_resolved": "0.65 eV"}}, "failed": {"barrier for electrons": "an error in a change of 1.63 eV, against a bar of 0.50 and 1.60 for predicting no change"}}, "caveats": ["The hybrid's gaps of these glasses can miss those of real films by about 2 eV either way. Silica's is 9.9 eV against a measured 8.9 (Afanas'ev and Stesmans, 2000), and MgO's barriers on GaN are 2.3 eV for holes and 0.1 for electrons, against a measured 1.2 and 2.8 (Supardan and colleagues, 2019)."], "caution": "Some of these results are doubtful; see the notes after them.", "quench_ps": 14.4, "partly_crystallised": false, "density_g_cm3": 3.966, "optical_permittivity_zz": 3.36, "gap_ev": {"r2scan": 2.367, "hse06": 3.473, "dielectric_dependent_pbe0": 4.656, "dielectric_dependent_pbe0_with_vibrations": 4.369}, "cations": {"Mg": {"anions_around": 4.463, "median_bond_angstrom": 2.025}, "Zn": {"anions_around": 3.926, "median_bond_angstrom": 1.977}}, "largest_force_left_ev_angstrom": 0.051, "structure_from_learned_potential": {"lattice_angstrom": [[11.805, 0.0, 0.0], [0.0, 11.805, 0.0], [0.0, 0.0, 11.805]], "sites_fractional": [["Mg", 0.9604, 0.7619, 0.3567], ["O", 0.0666, 0.8868, 0.3062], ["O", 0.4218, 0.4832, 0.5036], ["Mg", 0.1972, 0.8963, 0.2118], ["O", 0.6979, 0.6944, 0.1786], ["O", 0.8475, 0.6294, 0.395], ["O", 0.3805, 0.2089, 0.3965], ["O", 0.0683, 0.7909, 0.9635], ["Mg", 0.1476, 0.5022, 0.9328], ["Mg", 0.2096, 0.5305, 0.4711], ["O", 0.608, 0.0258, 0.3373], ["O", 0.0197, 0.2669, 0.7032], ["O", 0.3607, 0.8811, 0.0002], ["O", 0.81, 0.3375, 0.8756], ["Mg", 0.8775, 0.6359, 0.8208], ["O", 0.6333, 0.4231, 0.7261], ["O", 0.1569, 0.0084, 0.0955], ["Mg", 0.3834, 0.3711, 0.8708], ["Zn", 0.5653, 0.6476, 0.2595], ["O", 0.2303, 0.4305, 0.329], ["O", 0.0002, 0.0247, 0.5463], ["O", 0.4086, 0.5208, 0.7797], ["Mg", 0.9246, 0.8772, 0.6177], ["Mg", 0.3106, 0.0331, 0.0363], ["Zn", 0.6619, 0.8195, 0.6702], ["Mg", 0.0411, 0.3653, 0.5641], ["Mg", 0.7259, 0.0523, 0.7895], ["Mg", 0.5391, 0.6175, 0.736], ["O", 0.4435, 0.6596, 0.1429], ["Zn", 0.7082, 0.5989, 0.0434], ["Mg", 0.0584, 0.1583, 0.1294], ["O", 0.3085, 0.6746, 0.4196], ["Mg", 0.4198, 0.903, 0.6095], ["O", 0.5021, 0.7591, 0.6331], ["Zn", 0.3473, 0.3606, 0.4234], ["O", 0.2532, 0.913, 0.5579], ["Mg", 0.7464, 0.9766, 0.4177], ["Zn", 0.0304, 0.6433, 0.6], ["O", 0.7997, 0.4869, 0.1221], ["Mg", 0.091, 0.7984, 0.803], ["Zn", 0.7572, 0.2868, 0.4675], ["O", 0.8344, 0.403, 0.5816], ["Mg", 0.2249, 0.4022, 0.164], ["Mg", 0.9851, 0.1298, 0.4153], ["Mg", 0.8999, 0.4671, 0.4247], ["Zn", 0.2967, 0.1425, 0.2668], ["Zn", 0.1111, 0.9441, 0.4534], ["O", 0.2058, 0.365, 0.8505], ["O", 0.0338, 0.143, 0.9497], ["O", 0.0385, 0.7852, 0.5087], ["Zn", 0.9689, 0.3717, 0.8105], ["Mg", 0.0467, 0.9687, 0.9662], ["Mg", 0.6717, 0.7469, 0.8756], ["O", 0.6157, 0.9308, 0.1051], ["O", 0.4083, 0.9821, 0.7538], ["O", 0.5347, 0.2869, 0.9372], ["O", 0.1883, 0.2444, 0.1868], ["Zn", 0.2149, 0.7571, 0.5279], ["O", 0.0992, 0.4833, 0.0923], ["O", 0.5589, 0.7615, 0.3785], ["Zn", 0.4143, 0.2442, 0.0521], ["Mg", 0.5703, 0.4464, 0.4375], ["Zn", 0.4761, 0.4804, 0.1344], ["O", 0.981, 0.5098, 0.8864], ["Zn", 0.1669, 0.2204, 0.9193], ["O", 0.2115, 0.7387, 0.159], ["O", 0.5932, 0.2899, 0.492], ["Zn", 0.199, 0.2804, 0.7004], ["O", 0.7587, 0.8583, 0.546], ["Mg", 0.5294, 0.1455, 0.433], ["Mg", 0.9295, 0.7671, 0.045], ["Zn", 0.4656, 0.8491, 0.1184], ["O", 0.7506, 0.1044, 0.9437], ["Mg", 0.8481, 0.2343, 0.2359], ["Zn", 0.8249, 0.102, 0.6007], ["O", 0.6896, 0.178, 0.6876], ["O", 0.9526, 0.1109, 0.2529], ["O", 0.2664, 0.6132, 0.9391], ["Mg", 0.9419, 0.9542, 0.2198], ["O", 0.2252, 0.1241, 0.6676], ["O", 0.6776, 0.2256, 0.1686], ["O", 0.3585, 0.4005, 0.0588], ["O", 0.5776, 0.5148, 0.9966], ["O", 0.8939, 0.9275, 0.0605], ["O", 0.8734, 0.0197, 0.7242], ["O", 0.8052, 0.701, 0.9566], ["O", 0.6294, 0.5842, 0.5101], ["Zn", 0.8807, 0.2041, 0.964], ["O", 0.4184, 0.1142, 0.1493], ["Mg", 0.6917, 0.3923, 0.208], ["Mg", 0.6449, 0.4052, 0.8901], ["Mg", 0.3535, 0.4384, 0.6459], ["Mg", 0.5621, 0.2855, 0.6575], ["O", 0.0004, 0.2956, 0.4236], ["Mg", 0.0347, 0.0867, 0.7048], ["O", 0.2176, 0.3739, 0.5664], ["O", 0.3684, 0.8832, 0.2541], ["O", 0.2616, 0.7984, 0.7999], ["O", 0.209, 0.6197, 0.6281], ["Mg", 0.4329, 0.6115, 0.9672], ["Mg", 0.2311, 0.7681, 0.9929], ["O", 0.0391, 0.5194, 0.5005], ["Mg", 0.7445, 0.9485, 0.9917], ["O", 0.5139, 0.7169, 0.8738], ["O", 0.0902, 0.9627, 0.7989], ["O", 0.6774, 0.9003, 0.8272], ["Mg", 0.4676, 0.6588, 0.4928], ["O", 0.9642, 0.7323, 0.7207], ["O", 0.5624, 0.4764, 0.2709], ["O", 0.319, 0.1639, 0.9311], ["Mg", 0.7151, 0.7176, 0.4491], ["Mg", 0.4843, 0.9146, 0.3678], ["Zn", 0.7091, 0.8517, 0.2125], ["O", 0.1746, 0.1089, 0.389], ["Mg", 0.3336, 0.715, 0.2625], ["O", 0.9314, 0.281, 0.0995], ["O", 0.7942, 0.3692, 0.3318], ["Zn", 0.6488, 0.205, 0.0101], ["O", 0.4081, 0.2896, 0.7179], ["Zn", 0.2346, 0.9558, 0.7244], ["Zn", 0.5808, 0.083, 0.1884], ["Zn", 0.3734, 0.1374, 0.7709], ["Zn", 0.8293, 0.6034, 0.2366], ["Mg", 0.9404, 0.4371, 0.0526], ["Zn", 0.2837, 0.6379, 0.7716], ["O", 0.4506, 0.0148, 0.4987], ["Zn", 0.7252, 0.5254, 0.6264], ["Zn", 0.7771, 0.3155, 0.7138], ["Mg", 0.4193, 0.8493, 0.8499], ["O", 0.8068, 0.1304, 0.4481], ["O", 0.8261, 0.8755, 0.3163], ["O", 0.715, 0.6544, 0.7392], ["Zn", 0.0998, 0.6307, 0.1536], ["Mg", 0.1424, 0.2828, 0.3475], ["O", 0.9585, 0.6948, 0.1919], ["Mg", 0.2936, 0.0906, 0.5083]]}, "structure_after_r2scan": {"lattice_angstrom": [[11.97, 0.08, 0.366], [0.08, 11.418, -0.135], [0.366, -0.135, 11.808]], "sites_fractional": [["Mg", 0.9254, 0.7729, 0.3646], ["O", 0.0657, 0.9161, 0.3271], ["O", 0.4278, 0.4769, 0.4719], ["Mg", 0.1982, 0.8956, 0.2199], ["O", 0.676, 0.7268, 0.1763], ["O", 0.8187, 0.6358, 0.3984], ["O", 0.4443, 0.2348, 0.3076], ["O", 0.0759, 0.7108, 0.9629], ["Mg", 0.1272, 0.5385, 0.9406], ["Mg", 0.216, 0.5248, 0.4713], ["O", 0.5956, 0.0235, 0.3291], ["O", 0.005, 0.2639, 0.7095], ["O", 0.3882, 0.8435, 0.9948], ["O", 0.8137, 0.3321, 0.8984], ["Mg", 0.8919, 0.6253, 0.8308], ["O", 0.6332, 0.4328, 0.7515], ["O", 0.1707, 0.9514, 0.0673], ["Mg", 0.3477, 0.4289, 0.8615], ["Zn", 0.5582, 0.6425, 0.2583], ["O", 0.2508, 0.4355, 0.3118], ["O", 0.0569, 0.0709, 0.5312], ["O", 0.3905, 0.5226, 0.7193], ["Mg", 0.862, 0.8223, 0.6524], ["Mg", 0.3141, 0.0059, 0.0119], ["Zn", 0.6103, 0.8559, 0.665], ["Mg", 0.0159, 0.3555, 0.5608], ["Mg", 0.76, 0.0542, 0.7709], ["Mg", 0.5403, 0.5781, 0.7218], ["O", 0.4365, 0.6236, 0.1565], ["Zn", 0.6985, 0.6198, 0.0421], ["Mg", 0.0352, 0.2334, 0.1434], ["O", 0.3059, 0.6738, 0.4226], ["Mg", 0.3923, 0.9195, 0.6058], ["O", 0.4728, 0.7762, 0.632], ["Zn", 0.4093, 0.4013, 0.3281], ["O", 0.2264, 0.9108, 0.5791], ["Mg", 0.7266, 0.9812, 0.4199], ["Zn", 0.0262, 0.6425, 0.5981], ["O", 0.7884, 0.516, 0.1281], ["Mg", 0.0863, 0.8012, 0.8224], ["Zn", 0.7347, 0.2645, 0.5215], ["O", 0.8439, 0.3938, 0.5884], ["Mg", 0.2382, 0.4124, 0.1466], ["Mg", 0.0611, 0.1011, 0.3657], ["Mg", 0.8796, 0.4793, 0.4345], ["Zn", 0.3139, 0.1632, 0.2287], ["Zn", 0.0769, 0.9045, 0.4956], ["O", 0.1852, 0.3751, 0.8583], ["O", 0.0269, 0.1979, 0.976], ["O", 0.9724, 0.7854, 0.5179], ["Zn", 0.9928, 0.3328, 0.866], ["Mg", 0.0428, 0.0167, 0.9846], ["Mg", 0.6826, 0.74, 0.843], ["O", 0.631, 0.9563, 0.0742], ["O", 0.4044, 0.9805, 0.7572], ["O", 0.5655, 0.2305, 0.8958], ["O", 0.1978, 0.2468, 0.1406], ["Zn", 0.2345, 0.7522, 0.548], ["O", 0.0921, 0.4772, 0.1008], ["O", 0.5436, 0.7497, 0.3903], ["Zn", 0.4304, 0.225, 0.9962], ["Mg", 0.5958, 0.4338, 0.4427], ["Zn", 0.4934, 0.4581, 0.1201], ["O", 0.9713, 0.4991, 0.9049], ["Zn", 0.188, 0.2441, 0.9682], ["O", 0.2077, 0.7293, 0.1719], ["O", 0.5693, 0.2813, 0.5297], ["Zn", 0.1836, 0.2951, 0.7081], ["O", 0.7224, 0.8643, 0.5438], ["Mg", 0.5045, 0.1563, 0.4377], ["Mg", 0.9377, 0.7575, 0.0452], ["Zn", 0.4759, 0.9081, 0.1156], ["O", 0.7869, 0.0834, 0.9305], ["Mg", 0.876, 0.2372, 0.3194], ["Zn", 0.8907, 0.0768, 0.5536], ["O", 0.7224, 0.1886, 0.6808], ["O", 0.9717, 0.1146, 0.2363], ["O", 0.2911, 0.5934, 0.9324], ["Mg", 0.9441, 0.9534, 0.2146], ["O", 0.219, 0.1282, 0.6837], ["O", 0.6621, 0.2369, 0.1233], ["O", 0.3765, 0.3835, 0.0366], ["O", 0.585, 0.518, 0.992], ["O", 0.9168, 0.9245, 0.0542], ["O", 0.8953, 0.9956, 0.6874], ["O", 0.8007, 0.7289, 0.9531], ["O", 0.6153, 0.5749, 0.5506], ["Zn", 0.8361, 0.2156, 0.0204], ["O", 0.4239, 0.0906, 0.1118], ["Mg", 0.7209, 0.3782, 0.2066], ["Mg", 0.6534, 0.3819, 0.9079], ["Mg", 0.3757, 0.3959, 0.605], ["Mg", 0.5733, 0.2765, 0.7109], ["O", 0.0123, 0.2832, 0.4034], ["Mg", 0.0432, 0.084, 0.7071], ["O", 0.212, 0.3568, 0.5524], ["O", 0.3701, 0.8809, 0.2486], ["O", 0.2543, 0.7995, 0.8134], ["O", 0.19, 0.6183, 0.6273], ["Mg", 0.4458, 0.6454, 0.988], ["Mg", 0.2282, 0.7676, 0.0032], ["O", 0.0331, 0.5149, 0.4903], ["Mg", 0.7753, 0.9203, 0.9748], ["O", 0.5291, 0.6979, 0.8471], ["O", 0.0815, 0.9736, 0.8269], ["O", 0.6891, 0.9012, 0.7975], ["Mg", 0.4564, 0.6476, 0.5011], ["O", 0.9788, 0.7281, 0.7357], ["O", 0.5692, 0.4624, 0.2675], ["O", 0.3078, 0.1419, 0.9209], ["Mg", 0.6843, 0.7112, 0.4713], ["Mg", 0.4715, 0.9111, 0.3673], ["Zn", 0.6933, 0.8935, 0.2091], ["O", 0.2204, 0.1392, 0.3648], ["Mg", 0.3333, 0.7075, 0.2617], ["O", 0.8856, 0.3097, 0.1522], ["O", 0.7615, 0.3688, 0.372], ["Zn", 0.6363, 0.1218, 0.9946], ["O", 0.4064, 0.2973, 0.7336], ["Zn", 0.2325, 0.9685, 0.7644], ["Zn", 0.5583, 0.1434, 0.2105], ["Zn", 0.3697, 0.1439, 0.7641], ["Zn", 0.8021, 0.6371, 0.2397], ["Mg", 0.9278, 0.4526, 0.0652], ["Zn", 0.28, 0.6378, 0.7608], ["O", 0.4122, 0.0278, 0.4886], ["Zn", 0.739, 0.5155, 0.6462], ["Zn", 0.8259, 0.3035, 0.7353], ["Mg", 0.4222, 0.8264, 0.8267], ["O", 0.8056, 0.1279, 0.439], ["O", 0.816, 0.8926, 0.306], ["O", 0.7699, 0.6602, 0.721], ["Zn", 0.0886, 0.6288, 0.1719], ["Mg", 0.1757, 0.305, 0.3892], ["O", 0.9501, 0.71, 0.2029], ["Mg", 0.2434, 0.0791, 0.5181]]}, "notes_on_the_results": {"known_limit": "Against 12 measured cases on GaN and SiC, ten of this method's conduction edges were within about 0.8 eV, as often high as low. MgO's was about 3 eV too low, and that of an oxide of Al and Ti 1.5 eV too high. So a change in the barrier for electrons between insulators was no better than predicting none. "}, "run_times": ["r²SCAN and HSE06 on the channel's crystal in our DFT code (4 atoms): 11 s on 16 vCPUs (Intel Xeon).", "melt, quench and vibrations of the glass with PET-MAD, 6 runs (136 atoms): 2,930 to 3,295 s each on 4 vCPUs (AMD EPYC).", "r²SCAN relaxation of the glass in our DFT code, 6 runs (136 atoms): 118 to 1,171 s each on 16 vCPUs (AMD EPYC, Intel Xeon).", "levels of the glass in our DFT code, once with HSE06 and twice with dielectric-dependent PBE0, 6 runs (136 atoms): 451 to 998 s each on 16 vCPUs (AMD EPYC, Intel Xeon).", "melt and quench of the insulator on the channel with PET-MAD, 10 runs (317 atoms): 725 to 1,928 s each on 16 vCPUs (AMD EPYC, Intel Xeon).", "r²SCAN relaxation of the stack in our DFT code, 10 runs (407 atoms): 413 to 1,009 s each on 16 vCPUs (AMD EPYC, Intel Xeon)."]}